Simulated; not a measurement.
{"formula": "Rb2AcScS4", "space_group": "P2/m", "property": "electric field gradients and quadrupole couplings", "method": {"name": "r²SCAN+rVV10", "program": "dft", "known_error": "In our tests on 74 crystals, 83 quadrupole couplings of various elements lay typically 10% from the measured ones, and within 25% four times in five, though small ones can be far off."}, "notes": ["The gradients are for atoms at rest. Vzz is the tensor's principal value of largest size. A coupling is the size of eQVzz/h, for the isotope's tabulated quadrupole moment Q (Stone, IAEA, INDC(NDS)-0833, 2021). A site's number counts its element's sites in the structure's order.", "We haven't compared a gradient at Ac with measurement, so the known error doesn't cover it.", "The values leave out spin–orbit coupling.", "The remaining notes are on the crystal's structure and ground state.", "The gap in r²SCAN+rVV10 is typically 20 to 30% too narrow, by our tests."], "caution": "Some of these results are doubtful; see the notes after them.", "values": {"sites": {"Rb1": {"Vzz_1e21_V_per_m2": -7.59, "asymmetry": 0.34, "isotope": "87Rb", "quadrupole_coupling_size_MHz": 24.5, "highest_NQR_line_MHz": 12.5}, "Rb2": {"Vzz_1e21_V_per_m2": -4.78, "asymmetry": 0.22, "isotope": "87Rb", "quadrupole_coupling_size_MHz": 15.4, "highest_NQR_line_MHz": 7.77}, "Sc": {"Vzz_1e21_V_per_m2": 1.66, "asymmetry": 0.77, "Vzz_axis": "at 90° to its shortest bond (to S)", "isotope": "45Sc", "quadrupole_coupling_size_MHz": 8.84, "highest_NQR_line_MHz": 1.77}, "Ac": {"Vzz_1e21_V_per_m2": -21.3, "asymmetry": 0.94}, "S1": {"Vzz_1e21_V_per_m2": -4.33, "asymmetry": 0.51, "isotope": "33S", "quadrupole_coupling_size_MHz": 7.27, "highest_NQR_line_MHz": 3.79}, "S2": {"Vzz_1e21_V_per_m2": 3.65, "asymmetry": 0.53, "isotope": "33S", "quadrupole_coupling_size_MHz": 6.13, "highest_NQR_line_MHz": 3.21}}}, "structure": {"cell": {"a": 7.196, "b": 4.141, "c": 7.971, "beta": 107.31}, "sites": [["Rb", "1a", 0, 0, 0], ["Rb", "1e", 0.5, 0.5, 0], ["Sc", "1f", 0, 0.5, 0.5], ["Ac", "1g", 0.5, 0, 0.5], ["S", "2m", 0.2046, 0, 0.6888], ["S", "2n", 0.2343, 0.5, 0.3006]], "relaxed_in": "r²SCAN+rVV10", "starting_structure": "a calculated one from the Alexandria database"}, "ground_state": {"method": "r²SCAN+rVV10", "program": "dft", "energy_above_hull_meV_per_atom": 70, "magnetic_order": "none"}, "notes_on_the_results": {"notes": ["Where the asymmetry is near 1, Vzz's sign and axis say little."]}, "run_times": {"this_property": ["r²SCAN+rVV10 single point with electric field gradients (8 atoms, 168 k-points): 14 s on 4 vCPUs (AMD EPYC)."]}}